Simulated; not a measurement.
{"film": "amorphous In–Ga oxide (In:Ga = 3:1)", "defect": "an oxygen vacancy", "method": "Plane-wave PAW DFT in VASP 6.6.1, with the potentials In_d, Ga_d_GW, Zn, O and H, at 450 eV, in a periodic amorphous cell of about 72 metal atoms, made self-consistent at the one k-point (¼, ¼, ¼). Each run begins with a rough one in PBEsol, which in a charged cell gives a BRMIX warning, as it starts from neutral atoms. Every run is a single point at a structure that r²SCAN relaxed in our DFT code, in a cell that a learned potential had quenched. A defect's structure is a minimum from a search about one site. It needn't be the lowest there, nor its charge the stable one. The cell has one defect for about 100 O, and a uniform background cancels any charge. Its O are matched to the perfect film's by the least movement, which also names any vacant site, and a distance from the defect is from the nearest of that site and its H. The O K edge is the absorption of X-rays by one O's 1s electron, in the dipole approximation, as the mean of three polarisations. The cell is made self-consistent, without spin, with a whole 1s electron or half of one taken from that O and from the cell, in the meta-GGA r²SCAN or LAK. With that density held, the empty levels are found at four special k-points. A line's energy is its level, plus the cost in total energy of the whole hole in the same functional, plus one constant for each method, which puts crystalline ZnO's highest peak at 537.6 eV, the median of seven published spectra, which span 1.1 eV. Lines are Gaussians, 1 eV wide at half height, and there are no vibrations or excitations of a second electron. Everything is for 528 to 548 eV. The edge is where the cross-section first reaches 0.25 Mb, the mean energy is weighted by it, and a peak is a maximum that stands out by 3% of the highest. An initial-state shift is the depth of r²SCAN's 1s level with no hole, less the mean in the perfect cell. For that, the levels of the half of the atoms that lie furthest from the defect are aligned with the perfect cell's. The O is the hydroxyl's, or at a vacancy the one within 4 Å whose level the vacancy changes most, up or down. It's compared with the O at the same site of the perfect film. A film's spectrum would be the mean over all its O. The initial-state shifts aren't corrected for the charged defect's periodic images or background. In, Ga and Zn count as bonded to O within 2.65, 2.35 and 2.5 Å, and to H within 2.45, 2.2 and 2.25, and H to O within 1.3.", "film's_making": "The film is modelled by 8 cubic, periodic and stoichiometric cells of 180 atoms, with no surface and no hydrogen of their own. A learned potential cooled each from a melt, at 10 K/ps from 1,900 to 700 K, at no pressure. r²SCAN relaxed the cells to zero pressure, though a cube keeps a shear stress of about 1 GPa, and aged them: it put a vacancy (neutral, and +2) or a proton at each O, or a hydride beside each metal atom, relaxed, undid that and relaxed again, and kept any form that was over 0.04 eV lower with no O–O or metal–metal bond. A wider search can still find lower ones. A sputtered or ALD film isn't made so, and its structure may differ.", "known_errors": "At three sites in r²SCAN with a whole hole, a 3×3×3 mesh in place of the four k-points changed the cross-section by 1% on average, and moved the edge and peaks by at most 0.1 eV, though a faint peak can come or go. No larger cell was tried, and no second code has repeated a spectrum.", "lab_check": "Six measured peaks of crystalline β-Ga₂O₃, In₂O₃ and Mg(OH)₂ were compared with our nearest ones. On the scale that we had fixed beforehand, from the highest peaks of ZnO and MgO, r²SCAN's with a whole hole were 1.0 eV off on average, or 30% of the peaks' spacing, which misses our bar of 15%. That matched different peaks of MgO, so after seeing the spectra we set the scale here on ZnO alone. On it the miss is 0.5 eV (15%) with a whole hole in either functional, which is no fresh test. Half a hole does as well on the oxides, but gives no separate first peak in the hydroxide. The heights weren't checked, and we found no measured spectrum of a film like these or of a defect.", "series": "O K edges: oxygen vacancies in amorphous In–Ga oxide (In:Ga = 3:1)", "cell": {"name": "cell 7, site 149", "atoms_with_no_defect": "In54 Ga18 O108", "side_Å": 13.26, "film's_density_g/cm³": 6.51}, "charge": "+2", "metals_about_the_vacant_site_in_the_perfect_film": "In2Ga2", "atoms_within_4_Å_of_the_defect_or_described_below,_by_their_numbers_in_this_cell,_xyz_in_Å": "the vacant site: 0.00 0.00 0.00; O 85: 1.01 0.73 -1.64; O 88: -1.83 0.22 1.15; Ga 67: -1.71 -1.52 0.20; In 0: -0.08 1.62 1.64; Ga 62: 2.23 0.86 -0.26; O 140: 2.21 -0.77 0.85; O 127: -0.52 2.48 -0.16; In 43: -1.08 1.47 -1.86; O 90: -0.49 -2.44 -0.80; O 96: 0.28 0.03 2.94; O 148: 2.06 2.12 1.16; O 100: -1.82 -0.16 -2.86; Ga 71: 1.95 -0.76 2.71; In 23: 1.50 -3.14 -0.23; O 115: -3.30 -1.00 -0.52; O 159: 2.45 -1.82 -1.74; O 118: -1.89 -2.57 1.70; Ga 65: -3.49 1.08 0.42; In 38: -1.82 -0.93 3.09; In 3: 1.71 -0.23 -3.35; O 102: -3.14 1.95 -1.21", "about_this_form": ["The film doesn't go back once this defect is undone, so its changes include a lasting rearrangement."], "O": "atom 148", "is": "the most changed O within 4 Å", "neighbours_(and_how_many_O_each_metal_has)": "Ga at 1.91 Å (4 O), In at 2.25 Å (5 O), In at 2.26 Å (5 O), In at 2.53 Å (6 O)", "from_the_defect_Å": 3.18, "in_the_perfect_film": "In at 2.10 Å (5 O), In at 2.15 Å (6 O), In at 2.17 Å (6 O)", "moved_from_there_Å": 0.39, "initial-state_shift_in_r²SCAN_eV": 1.04, "of_which_the_change_from_the_perfect_film_eV": 0.98, "absorption_in_the_perfect_film": {"cross-section_in_Mb_at_every_0.5_eV_from_528_eV": {"r²SCAN, whole hole": "0.00 0.00 0.00 0.00 0.02 0.07 0.18 0.40 0.74 1.08 1.08 0.94 0.77 0.60 0.51 0.54 0.65 0.64 0.60 0.63 0.64 0.65 0.62 0.53 0.44 0.38 0.33 0.30 0.30 0.34 0.36 0.34 0.33 0.32 0.32 0.34 0.34 0.37 0.42 0.47 0.46", "r²SCAN, half a hole": "0.00 0.00 0.00 0.01 0.04 0.11 0.22 0.38 0.70 1.06 1.24 1.14 0.92 0.73 0.62 0.71 0.78 0.75 0.75 0.74 0.78 0.82 0.79 0.71 0.62 0.51 0.41 0.36 0.38 0.41 0.39 0.39 0.38 0.37 0.37 0.37 0.39 0.43 0.48 0.49 0.48", "LAK, whole hole": "0.00 0.00 0.00 0.00 0.02 0.07 0.19 0.41 0.75 1.07 1.06 0.94 0.80 0.63 0.51 0.52 0.62 0.60 0.56 0.60 0.61 0.61 0.60 0.51 0.43 0.37 0.33 0.31 0.31 0.34 0.36 0.34 0.33 0.32 0.31 0.32 0.33 0.36 0.42 0.46 0.46"}, "peaks_in_eV_(and_Mb)": {"r²SCAN, whole hole": "532.7 (1.12), 536.2 (0.66), 538.6 (0.65), 542.9 (0.36)", "r²SCAN, half a hole": "533.0 (1.24), 538.5 (0.82)", "LAK, whole hole": "532.7 (1.10), 536.2 (0.63), 538.6 (0.61), 543.0 (0.36)"}, "edge_eV": {"r²SCAN, whole hole": 531.18, "r²SCAN, half a hole": 531.13, "LAK, whole hole": 531.16}, "mean_energy_eV": {"r²SCAN, whole hole": 538.1, "r²SCAN, half a hole": 538.14, "LAK, whole hole": 538.05}}, "absorption_with_the_defect": {"cross-section_in_Mb_at_every_0.5_eV_from_528_eV": {"r²SCAN, whole hole": "0.00 0.00 0.00 0.00 0.00 0.01 0.03 0.12 0.37 0.77 1.18 1.33 1.24 1.17 0.83 0.50 0.43 0.54 0.67 0.70 0.71 0.68 0.62 0.56 0.47 0.38 0.34 0.32 0.31 0.28 0.25 0.25 0.26 0.27 0.26 0.25 0.26 0.31 0.37 0.41 0.43", "r²SCAN, half a hole": "0.00 0.00 0.00 0.00 0.00 0.02 0.07 0.20 0.39 0.70 1.12 1.35 1.36 1.26 1.04 0.74 0.65 0.75 0.81 0.88 0.92 0.87 0.82 0.71 0.59 0.50 0.45 0.42 0.38 0.33 0.30 0.30 0.31 0.31 0.29 0.28 0.31 0.37 0.41 0.43 0.45", "LAK, whole hole": "0.00 0.00 0.00 0.00 0.00 0.01 0.03 0.13 0.40 0.81 1.21 1.32 1.23 1.14 0.79 0.47 0.40 0.51 0.64 0.66 0.67 0.64 0.58 0.54 0.46 0.38 0.33 0.31 0.30 0.28 0.25 0.24 0.25 0.26 0.25 0.25 0.26 0.30 0.37 0.40 0.43"}, "peaks_in_eV_(and_Mb)": {"r²SCAN, whole hole": "533.4 (1.33), 538.0 (0.71)", "r²SCAN, half a hole": "533.7 (1.37), 537.9 (0.92)", "LAK, whole hole": "533.4 (1.33), 538.0 (0.67)"}, "edge_eV": {"r²SCAN, whole hole": 531.8, "r²SCAN, half a hole": 531.65, "LAK, whole hole": 531.77}, "mean_energy_eV": {"r²SCAN, whole hole": 537.86, "r²SCAN, half a hole": 537.96, "LAK, whole hole": 537.81}}, "change_from_the_perfect_film_eV": {"edge": {"r²SCAN, whole hole": 0.62, "r²SCAN, half a hole": 0.53, "LAK, whole hole": 0.61}, "mean energy": {"r²SCAN, whole hole": -0.24, "r²SCAN, half a hole": -0.18, "LAK, whole hole": -0.24}}, "run_times": ["r²SCAN ground state, with core levels and field gradients, in VASP, 2 runs (179 to 180 atoms): 582 to 654 s each on 16 vCPUs (Intel Xeon).", "r²SCAN single point with a core hole, and its absorption at that density, in VASP, 2 runs (179 to 180 atoms): 2,491 to 3,719 s each on 16 vCPUs (AMD EPYC).", "r²SCAN single point with half a core hole, and its absorption at that density, in VASP, 2 runs (179 to 180 atoms): 2,414 to 2,676 s each on 16 vCPUs (AMD EPYC).", "LAK single point with a core hole, and its absorption at that density, in VASP, 2 runs (179 to 180 atoms): 2,722 to 2,752 s each on 16 vCPUs (AMD EPYC, Intel Xeon).", "LAK ground state, with core levels and field gradients, in VASP, 2 runs (179 to 180 atoms): 831 to 1,154 s each on 16 vCPUs (AMD EPYC, Intel Xeon)."]}